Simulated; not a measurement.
{"formula": "TiO(SeO4)", "space_group": "C2/c", "property": "dielectric response", "method": {"name": "r²SCAN perturbation theory, at 0 K", "program": "dft"}, "notes": ["The indices and the reflectance, at normal incidence, hold well below the gap and above the vibrations, and the polarisability is by Clausius and Mossotti's relation. A single permittivity is a mean over directions, and the single index and the reflectance follow from the mean electronic permittivity. The principal indices are listed lowest first, and the birefringence is their spread.", "Tensors have x along a and y in the plane of a and b, and a Born tensor is that of the atom at its site's listed position, with a row for each direction of the field. An element's sites are numbered in the structure's order.", "The listed frequencies are harmonic, at Γ and transverse, with each degenerate set given once, and a negative one is imaginary. Stability away from Γ wasn't calculated.", "The remaining notes are on the crystal's structure and ground state.", "In a wide-gap oxide of Ti, V, Nb, Ta, Mo or W, the gap in r²SCAN is typically 0 to 15% below the measured edge of absorption, by our tests."], "caution": "Some of these results are doubtful; see the notes after them.", "values": {"static_permittivity": null, "electronic_permittivity": 4.09, "ionic_permittivity": null, "refractive_index": 2.02, "principal_refractive_indices": [1.904, 1.992, 2.159], "birefringence": 0.255, "reflectance_below_the_gap": 0.114, "electronic_polarisability_Å3_per_formula_unit": 11.1, "static_permittivity_tensor": null, "electronic_permittivity_tensor": [[3.93, 0, 0.47], [0, 3.97, 0], [0.47, 0, 4.36]], "born_charges_e": [{"site": "Ti1", "mean": 6.42, "tensor": [[6.7, -0.43, 2.29], [-1.08, 5.91, -0.51], [0.89, -2.91, 6.66]]}, {"site": "Ti2", "mean": 6.06, "tensor": [[4.51, 0, 1.17], [0, 5.87, 0], [2.0, 0, 7.79]]}, {"site": "Se", "mean": 4.32, "tensor": [[4.68, 0.02, -0.29], [-0.38, 4.28, -0.67], [-0.04, -0.37, 3.99]]}, {"site": "O1", "mean": -1.99, "tensor": [[-2.97, -1.41, -0.47], [-1.16, -1.89, -0.45], [-0.21, -0.22, -1.11]]}, {"site": "O2", "mean": -1.93, "tensor": [[-2.82, -1.22, 0.41], [-1.2, -1.89, 0.38], [0.23, 0.08, -1.09]]}, {"site": "O3", "mean": -2.97, "tensor": [[-1.94, 1.55, -1.86], [1.04, -2.67, 1.92], [-1.84, 3.07, -4.31]]}, {"site": "O4", "mean": -1.83, "tensor": [[-1.2, 0.51, -0.27], [0.72, -2.61, 1.12], [-0.44, 1.09, -1.69]]}, {"site": "O5", "mean": -1.83, "tensor": [[-1.37, -0.05, 0.75], [-0.06, -1.1, 0.1], [0.86, -0.12, -3.02]]}], "infrared_active_frequencies_cm-1": [-63, 63, 70, 128, 132, 156, 159, 188, 190, 199, 207, 210, 221, 229, 235, 262, 266, 288, 295, 317, 337, 342, 365, 366, 370, 419, 420, 458, 468, 473, 502, 526, 574, 713, 771, 775, 824, 851, 869, 918, 953, 1023], "permittivity_that_each_adds": null, "other_optical_frequencies_cm-1": [60, 76, 80, 112, 121, 139, 146, 176, 191, 195, 201, 244, 253, 269, 284, 311, 313, 335, 346, 353, 367, 396, 406, 418, 424, 455, 468, 474, 477, 769, 769, 804, 809, 847, 869, 944, 946, 962, 1002], "highest_polar_longitudinal_frequency_cm-1": 1033}, "structure": {"cell": {"a": 5.321, "b": 14.18, "c": 9.767, "beta": 90.97}, "sites": [["Ti", "4c", 0.25, 0.25, 0], ["Ti", "4e", 0, 0.5926, 0.25], ["Se", "8f", 0.2482, 0.1091, 0.5647], ["O", "8f", 0.0346, 0.1513, 0.9112], ["O", "8f", 0.0477, 0.3041, 0.4055], ["O", "8f", 0.1856, 0.3283, 0.8498], ["O", "8f", 0.2173, 0.4756, 0.3269], ["O", "8f", 0.2361, 0.4303, 0.5938]], "relaxed_in": "r²SCAN", "starting_structure": "a guess, made by putting other elements into another crystal's structure, and relaxing or resizing it with learned potentials"}, "ground_state": {"method": "r²SCAN", "program": "dft", "energy_above_hull_meV_per_atom": 19, "magnetic_order": "none"}, "notes_on_the_results": {"notes": ["The static permittivity is too unsure to count as a result. A vibration at Γ is imaginary, at 63i cm⁻¹, so in r²SCAN the crystal would distort, unless zero-point motion or heat holds it. The ions' response holds only at a minimum. Moving the atoms along the vibration at 63i cm⁻¹ would lower the space group to Cc. From the electrons and the real vibrations alone, the static permittivity would be 14.0 along b, and from 11.2 to 27.6 in the plane of a and c, with a mean of 17.6. That leaves out a polar vibration that came out imaginary or at zero, so a real crystal's value may be far higher for a field along that vibration's dipole.", "The lowest optical vibration's kinetic energy is 79% Ti and 18% O, and the highest one's 83% O and 15% Se.", "By site, the lowest vibration's kinetic energy is 46% Ti1 and 33% Ti2.", "The structure's symmetry forbids piezoelectricity.", "The remaining notes are on the crystal's structure and ground state.", "An estimate puts this formula's other structure higher. It rests on a stored DFT result in the DFT code's r²SCAN+rVV10, shifted by a fit to the scale of the DFT code's r²SCAN. Only the shift depends on a structure that a learned potential relaxed."], "on_the_method": {"known_error": "In our tests against measurements, in r²SCAN, electronic permittivities under 5, in transition metals' compounds, were typically 10% off (4 crystals)."}}, "run_times": {"this_property": ["r²SCAN DFPT Γ-point phonons, permittivity and Born charges with their ground state (28 atoms, 30 k-points, further k-points of its own for the field's response): 3.3 min on 16 vCPUs (Intel Xeon)."]}}